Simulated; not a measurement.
{"formula": "CdZn4Te5", "space_group": "P3m1", "property": "spontaneous polarisation and its reversal", "method": {"name": "r²SCAN+rVV10, with a search for a non-polar structure from which the Berry phase could be followed, at 0 K", "program": "The DFT code, with our own scripts for that search", "known_error": "In our tests on eight crystals a second program repeated the reference's energy within about 4 meV per atom, but those references all had sound paths to their crystals, and lay less than 200 meV per atom above them."}, "notes": ["The reference was relaxed with its symmetry held, and is given with its own axes, origin and order of sites.", "The search went on to far references, which take a large shear, or a shift of over 1.2 Å for some atom or 0.56 Å as a root mean square.", "Of three far references that were found, DFT was given only the two that a learned potential, PET-OMat, chose after relaxing each itself. No value here is the potential's.", "The values leave out spin–orbit coupling.", "The remaining notes are on the crystal's structure and ground state.", "The gap in r²SCAN+rVV10 is typically 20 to 30% too narrow, by our tests.", "With spin–orbit coupling a gap in r²SCAN+rVV10 is usually too narrow, so it needn't be nearer the real one than the gap without."], "caution": "Some of these results are doubtful; see the notes after them.", "values": {"spontaneous_polarisation_μC_per_cm2": null, "switching_barrier_upper_bound_meV_per_atom": null, "polar_well_depth_upper_bound_meV_per_atom": null, "ideal_switching_field_upper_bound_MV_per_cm": null, "reference_energy_above_the_crystal_meV_per_atom": 145, "reference_structure": {"space_group": "P-6m2", "cell": {"a": 4.43, "c": 34.905}, "sites": [["Cd", "2g", 0, 0, 0.3799], ["Zn", "1a", 0, 0, 0], ["Zn", "1d", "1/3", "2/3", 0.5], ["Zn", "2g", 0, 0, 0.1759], ["Zn", "2h", "1/3", "2/3", 0.0793], ["Zn", "2h", "1/3", "2/3", 0.2756], ["Te", "1b", 0, 0, 0.5], ["Te", "1c", "1/3", "2/3", 0], ["Te", "2g", 0, 0, 0.0972], ["Te", "2g", 0, 0, 0.2967], ["Te", "2h", "1/3", "2/3", 0.197], ["Te", "2h", "1/3", "2/3", 0.4102]]}}, "structure": {"cell": {"a": 4.34, "c": 35.983}, "sites": [["Cd", "1a", 0, 0, 0], ["Cd", "1a", 0, 0, 0.2073], ["Zn", "1a", 0, 0, 0.4069], ["Zn", "1a", 0, 0, 0.602], ["Zn", "1a", 0, 0, 0.7971], ["Zn", "1b", "1/3", "2/3", 0.1017], ["Zn", "1b", "1/3", "2/3", 0.3093], ["Zn", "1b", "1/3", "2/3", 0.5044], ["Zn", "1b", "1/3", "2/3", 0.6995], ["Zn", "1b", "1/3", "2/3", 0.8944], ["Te", "1a", 0, 0, 0.0779], ["Te", "1a", 0, 0, 0.2852], ["Te", "1a", 0, 0, 0.4802], ["Te", "1a", 0, 0, 0.6754], ["Te", "1a", 0, 0, 0.8705], ["Te", "1b", "1/3", "2/3", 0.1748], ["Te", "1b", "1/3", "2/3", 0.3827], ["Te", "1b", "1/3", "2/3", 0.5778], ["Te", "1b", "1/3", "2/3", 0.7729], ["Te", "1b", "1/3", "2/3", 0.9675]], "relaxed_in": "r²SCAN+rVV10", "starting_structure": "a calculated one from the Alexandria database"}, "ground_state": {"method": "r²SCAN+rVV10", "program": "dft", "energy_above_hull_meV_per_atom": 18, "magnetic_order": "none"}, "notes_on_the_results": {"notes": ["No polarisation or barrier is given. The reference is a non-polar structure halfway to the reversed crystal, but it has no gap, or one under 0.15 eV, in r²SCAN+rVV10 (whose gaps are usually too narrow). Each atom is taken straight to a nearby place of its kind in the reversed copy, so routes on which a group turns far, and most on which layers slide, aren't tried.", "With no path to it, a reference this high says little of how firmly the crystal is polar, and no depth is given for the polar well.", "A far one, in space group P4/mmm, lies 262 meV per atom above the crystal. It gives no polarisation, since it has no gap, or one under 0.15 eV, in r²SCAN+rVV10 (whose gaps are usually too narrow).", "The remaining notes are on the crystal's structure and ground state.", "The ground state's band edges weren't searched for again with spin–orbit coupling, so its gap with that may be too wide."]}, "run_times": {"this_property": ["r²SCAN+rVV10 relaxation, 7 runs (20 atoms): from 30 s (49 k-points, 4 steps) to 96 s (36 k-points, 19 steps) on 16 vCPUs (AMD EPYC), summing to 6.3 min.", "The learned potential PET-OMat, screening of polarisation-switching paths (20 atoms, 3 paths): 49 s on 4 vCPUs (AMD EPYC).", "r²SCAN+rVV10 single point, 2 runs (20 atoms): 20 s (90 k-points) and 22 s (196 k-points) on 16 vCPUs (AMD EPYC).", "Together these used 1.9 vCPU-hours."]}}